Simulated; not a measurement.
{"formula": "SrB4O7", "space_group": "Pmn2_1", "property": "relaxed structure and ground state", "method": {"name": "LAK", "program": "VASP 6.6.1", "in_general": "The crystal is relaxed with density functional theory in VASP, a plane-wave PAW code, using LAK, a meta-GGA functional, with spin. DFT starts from a learned potential's guess (PET-MAD or PET-OMat) where that lies near the starting structure, and from the starting structure too where the guess goes far. A few collinear magnetic orders are tried wherever a moment survives, and the relaxation keeps the starting symmetry unless such an order lowers it. All this is at 0 K, for perfectly ordered crystals, without zero-point energy, spin–orbit coupling, a Hubbard U or long-range dispersion forces. VASP gives the energies, forces and stresses, and our own optimiser moves the atoms and the cell, with the stress corrected for the finite cutoff."}, "values": {"volume_Å3_per_atom": 8.5, "density_g_per_cm3": 3.95, "formation_energy_eV_per_atom": -2.764, "band_gap_eV": 8.04, "least_direct_gap_eV": 8.4, "magnetic_order": "none"}, "structure": {"cell": {"a": 10.761, "b": 4.451, "c": 4.26}, "sites": [["Sr", "2a", 0, 0.2129, 0], ["B", "4b", 0.1217, 0.6738, 0.469], ["B", "4b", 0.2489, 0.8211, 0.9947], ["O", "2a", 0, 0.7706, 0.5747], ["O", "4b", 0.1356, 0.727, 0.1337], ["O", "4b", 0.1417, 0.3574, 0.5398], ["O", "4b", 0.2219, 0.8688, 0.6376]], "relaxed_in": "LAK", "starting_structure": "a measured one from the Crystallography Open Database", "before_relaxation": {"space_group": "Pmn2_1", "cell": {"a": 10.724, "b": 4.447, "c": 4.239}, "sites": [["Sr", "2a", 0, 0.212, 0], ["B", "4b", 0.122, 0.674, 0.469], ["B", "4b", 0.249, 0.821, 0.995], ["O", "2a", 0, 0.774, 0.576], ["O", "4b", 0.135, 0.726, 0.132], ["O", "4b", 0.141, 0.357, 0.541], ["O", "4b", 0.223, 0.868, 0.636]]}}, "measured": ["Measured at an unlisted temperature: a = 10.724 Å, b = 4.447 Å and c = 4.239 Å (Gaodeng Xuexiao Huaxue Xuebao 22, 154, 2001; COD 1532016). The relaxed volume is 0.9% larger. In the measured cell, the relaxed fractional coordinates put every atom within 0.02 Å of its measured place."], "notes_on_the_results": {"notes": ["Relaxed SrB₄O₇: space group Pmn2_1, 24 atoms in the primitive cell, 8.50 Å³ per atom, 3.95 g/cm³", "Neighbours: Sr has 15 O at 2.57 to 3.23 Å [1 more O at 3.49 Å]. B1 and B2 have 4 O at 1.42 to 1.56 Å. O1 has 2 B at 1.45 Å (129° apart) and 1 Sr at 2.68 Å. O2 and O3 have 2 B at 1.42 to 1.46 Å (123 to 129° apart) and 2 Sr at 2.57 to 2.83 Å. O4 has 3 B (1 at 1.54 and 2 at 1.56 Å) and 1 Sr at 3.07 Å. The shortest Sr–B distance is 3.15 Å.", "Formation energy: −2.764 eV per atom, from fcc Sr (space group Fm-3m), α-rhombohedral B (space group R-3m) and O₂ molecules.", "Magnetism: no moments survive from a start with parallel spins.", "Band gap (LAK): 8.04 eV, indirect, from a point near k = (0, 0.5, 0.43) to Γ. The least direct gap is 8.40 eV, at Γ. Here k is in the reciprocal axes of the conventional cell."]}, "run_times": {"this_calculation": ["VASP, LAK single point, 2 runs (24 atoms): 3.0 min (24 k-points, spin-polarised, light settings) and 4.4 min (100 k-points) on 4 vCPUs (AMD EPYC).", "The learned potential PET-OMat, finite-difference Hessian to precondition DFT's relaxation (24 atoms): 12 s on 4 vCPUs (AMD EPYC).", "VASP, LAK relaxation (24 atoms, 24 k-points, 3 steps): 5.8 min on 4 vCPUs (AMD EPYC).", "VASP, LAK single point with band energies (24 atoms, 60 k-points, bands at 102 k-points): 5.0 min on 16 vCPUs (Intel Xeon).", "Together these used 2.2 vCPU-hours."]}}